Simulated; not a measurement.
{"pair": "Br–Hg", "atomic_numbers": [35, 80], "series": ["Short-range repulsion between Br and another atom", "Short-range repulsion between Hg and another atom"], "about": "The energy of two neutral atoms as they're pushed together, over that of the separate atoms in the same method. It sets how an ion scatters and slows in plasma etching, sputtering and implantation. Each value is that of the lowest electronic state found with the nuclei at rest. A real collision can be too fast to stay in that state, and can eject electrons, and in a solid the neighbours change the last few eV.", "method": "All-electron calculations in PySCF, spin-unrestricted, with scalar relativity (spin-free X2C), Gaussian nuclei, density fitting and no spin–orbit coupling. The basis is Dyall's uncontracted all-electron triple-zeta one, to which we added even-tempered diffuse functions, and d and f functions in its gaps. It has no counterpoise correction. Of the functionals, r²SCAN is the main one, and only ωB97M-V has a term for dispersion.", "search": "At each distance r²SCAN searched the spins and the numbers of filled σ, π, δ and φ orbitals, in the like double-zeta basis, with real orbitals and the symmetry C2v. It moved one electron at a time, tried the neighbouring distances' configurations and orbitals, and tried opposite spins on the two atoms. The other methods ranked up to twelve of its configurations within 2 eV of its lowest, in that basis. Its own lowest few and each of theirs were then run in the triple-zeta basis, where each method gives its lowest. They all start from r²SCAN's orbitals, so they can miss a state that it puts higher or lacks, as where Hartree–Fock would part the two spins further, or slide into another of the same symmetry. No solution's stability was tested, so one may be a saddle point, and too high. For each free atom, up to eight within 2 eV were run in every method. A d-block atom was also run from every high-spin filling of its s and d orbitals, and of their hybrids. Under about 100 eV, Hartree–Fock then made a like search of its own for the pair, and gives the lower of its two results. MP2 and CCSD(T) weren't run on that search's states.", "correlated_methods": "CCSD(T) is unrestricted MP2 in the triple-zeta basis, plus the difference between CCSD(T) and MP2 in the double-zeta one, without its highest empty orbitals. For the pair it's the lowest over the configurations that are lowest in r²SCAN, ωB97M-V or MP2. A run with an amplitude over 0.6 has broken down, and isn't counted, for the pair or for an atom. CCSD(T) also needs the same Hartree–Fock determinant in both bases. So under 100 eV it isn't given where a jump in the difference between their MP2 correlation energies suggests otherwise, as at about 0.2% of points. MP2 and CCSD(T) correlate the outer 19 of the 115 electrons, and are given only at distances where a gap still lies between those and the rest. In MP2 tests of four heavy pairs that freeze shallow shells, that raised the repulsion by up to 4% at 20 to 110 eV, and by up to 16% at a few eV.", "formulas": "ZBL, Kr–C and Molière aren't calculations of this pair. They're the general screened Coulomb formulas that simulators of sputtering and implantation use, with the last two on Firsov's screening length, as in SDTrimSP's manual (Mutzke et al., report IPP 2019-02).", "numerical_checks": "A sample of 89 pairs was searched again, about twice as widely. Atoms with open d shells are the hardest to search, and there is one such atom in 39 of those pairs, and two in 14. Of the sample's 1845 distances, the second search was over 0.05 eV lower at 5 (at worst by 0.08 eV, for Mg–La at 2.2 Å, or 4% of its energy of 2.11 eV), and the first at 4 (at worst by 0.12 eV, for Br–Zr at 2 Å, or 7.1% of its energy of -1.67 eV). At 24 test geometries of 12 pairs, a much finer grid, exact integrals on the same density, and dropping fewer nearly dependent functions each moved r²SCAN's repulsion by at most 0.004 eV, and at most 0.7%.", "lab_check": "This sort of pair hasn't been checked against measurements, which we have only for pairs of noble gases. Pairs of noble gases missed our check against 26 curves of 14 pairs, which were fitted to the scattering of fast beams between 1954 and 1974, and mostly come from one review (Leonas, Sov. Phys. Usp. 15, 266 (1973)). At the middles of those curves, from 0.4 to 78 eV, r²SCAN's closest approach is off by a mean 5.4% (the mark was 5%, the signed mean is +3.7% and the worst 13%), CCSD(T)'s by 5.4% and the ZBL formula's by 9.7%. In its changes between pairs, of a mean 0.61 Å, r²SCAN is off by 21% (the mark was a third), with the right sign in 219 of the 222 over 0.1 Å.", "free_atoms_in_r²SCAN": {"Br": {"spin": 1, "highest_filled_level_eV": -7.75}, "Hg": {"spin": 0, "highest_filled_level_eV": -7.01}}, "energies_eV": [{"distance_Å": 0.35, "r²SCAN": 9579.7, "LDA": 9557.0, "PBE0": 9573.9, "ωB97M-V": 9578.8, "Hartree–Fock": 9589.2, "ZBL": 10416.0, "Kr–C": 9353.3, "Molière": 10684.6}, {"distance_Å": 0.4, "r²SCAN": 6612.9, "LDA": 6594.4, "PBE0": 6608.7, "ωB97M-V": 6612.9, "Hartree–Fock": 6622.0, "ZBL": 7165.4, "Kr–C": 6372.3, "Molière": 7614.9}, {"distance_Å": 0.45, "r²SCAN": 4666.4, "LDA": 4650.1, "PBE0": 4662.8, "ωB97M-V": 4666.3, "Hartree–Fock": 4675.2, "ZBL": 5069.1, "Kr–C": 4459.4, "Molière": 5541.3}, {"distance_Å": 0.5, "r²SCAN": 3320.8, "LDA": 3307.6, "PBE0": 3317.9, "ωB97M-V": 3320.7, "Hartree–Fock": 3326.4, "MP2": 3323.2, "CCSD(T)": 3323.8, "ZBL": 3668.2, "Kr–C": 3190.8, "Molière": 4094.5}, {"distance_Å": 0.6, "r²SCAN": 1772.1, "LDA": 1763.0, "PBE0": 1770.3, "ωB97M-V": 1772.0, "Hartree–Fock": 1775.0, "MP2": 1772.3, "CCSD(T)": 1772.9, "ZBL": 2024.7, "Kr–C": 1722.1, "Molière": 2309.5}, {"distance_Å": 0.7, "r²SCAN": 1025.6, "LDA": 1018.5, "PBE0": 1024.6, "ωB97M-V": 1025.9, "Hartree–Fock": 1029.4, "MP2": 1026.7, "CCSD(T)": 1027.3, "ZBL": 1178.0, "Kr–C": 980.1, "Molière": 1342.9}, {"distance_Å": 0.8, "r²SCAN": 621.7, "LDA": 615.9, "PBE0": 621.1, "ωB97M-V": 622.2, "Hartree–Fock": 626.0, "MP2": 623.2, "CCSD(T)": 624.0, "ZBL": 712.9, "Kr–C": 579.5, "Molière": 797.7}, {"distance_Å": 0.9, "r²SCAN": 382.4, "LDA": 377.8, "PBE0": 382.1, "ωB97M-V": 382.9, "Hartree–Fock": 386.2, "MP2": 383.6, "CCSD(T)": 384.4, "ZBL": 445.1, "Kr–C": 352.2, "Molière": 481.4}, {"distance_Å": 1.0, "r²SCAN": 237.6, "LDA": 234.0, "PBE0": 237.4, "ωB97M-V": 238.1, "Hartree–Fock": 240.6, "MP2": 238.3, "CCSD(T)": 239.1, "ZBL": 285.3, "Kr–C": 218.4, "Molière": 294.2}, {"distance_Å": 1.1, "r²SCAN": 149.9, "LDA": 147.1, "PBE0": 149.8, "ωB97M-V": 150.3, "Hartree–Fock": 152.4, "MP2": 150.2, "CCSD(T)": 151.0, "ZBL": 187.1, "Kr–C": 137.5, "Molière": 181.6}, {"distance_Å": 1.2, "r²SCAN": 96.01, "LDA": 93.69, "PBE0": 96.02, "ωB97M-V": 96.41, "Hartree–Fock": 98.26, "MP2": 96.14, "CCSD(T)": 96.85, "ZBL": 125.3, "Kr–C": 87.56, "Molière": 113.1}, {"distance_Å": 1.3, "r²SCAN": 62.13, "LDA": 60.18, "PBE0": 62.18, "ωB97M-V": 62.5, "Hartree–Fock": 64.19, "MP2": 62.19, "CCSD(T)": 62.86, "ZBL": 85.44, "Kr–C": 56.27, "Molière": 70.87}, {"distance_Å": 1.4, "r²SCAN": 40.31, "LDA": 38.65, "PBE0": 40.38, "ωB97M-V": 40.66, "Hartree–Fock": 42.21, "MP2": 40.36, "CCSD(T)": 40.97, "ZBL": 59.27, "Kr–C": 36.42, "Molière": 44.69}, {"distance_Å": 1.5, "r²SCAN": 25.99, "LDA": 24.58, "PBE0": 26.09, "ωB97M-V": 26.31, "Hartree–Fock": 27.72, "MP2": 26.08, "CCSD(T)": 26.61, "ZBL": 41.76, "Kr–C": 23.71, "Molière": 28.32}, {"distance_Å": 1.6, "r²SCAN": 16.5, "LDA": 15.31, "PBE0": 16.61, "ωB97M-V": 16.79, "Hartree–Fock": 18.04, "MP2": 16.62, "CCSD(T)": 17.08, "ZBL": 29.83, "Kr–C": 15.52, "Molière": 18.03}, {"distance_Å": 1.8, "r²SCAN": 5.998, "LDA": 5.145, "PBE0": 6.118, "ωB97M-V": 6.231, "Hartree–Fock": 7.169, "MP2": 6.197, "CCSD(T)": 6.495, "ZBL": 15.78, "Kr–C": 6.726, "Molière": 7.39}, {"distance_Å": 2.0, "r²SCAN": 1.453, "LDA": 0.831, "PBE0": 1.57, "ωB97M-V": 1.633, "Hartree–Fock": 2.319, "MP2": 1.718, "CCSD(T)": 1.879, "ZBL": 8.676, "Kr–C": 2.953, "Molière": 3.067}, {"distance_Å": 2.2, "r²SCAN": -0.376, "LDA": -0.848, "PBE0": -0.266, "ωB97M-V": -0.225, "Hartree–Fock": 0.289, "MP2": -0.045, "CCSD(T)": 0.009, "ZBL": 4.914, "Kr–C": 1.31, "Molière": 1.286}, {"distance_Å": 2.4, "r²SCAN": -0.975, "LDA": -1.354, "PBE0": -0.871, "ωB97M-V": -0.829, "Hartree–Fock": -0.415, "MP2": -0.577, "CCSD(T)": -0.607, "ZBL": 2.845, "Kr–C": 0.586, "Molière": 0.543}], "closest_approach": {"about": "The turning point of a head-on collision with that energy in the centre-of-mass frame, by interpolating each method's energies.", "values": [{"energy_eV": 1, "distance_Å": {"r²SCAN": 2.035, "LDA": 1.987, "PBE0": 2.044, "ωB97M-V": 2.049, "Hartree–Fock": 2.105, "MP2": 2.058, "CCSD(T)": 2.07, "ZBL": 2.799, "Kr–C": 2.267, "Molière": 2.258}, "formulas'_errors_in_%_of_r²SCAN's_distance": {"ZBL": 37.6, "Kr–C": 11.4, "Molière": 11.0}, "of_the_methods_but_Hartree–Fock": {"spread_in_%_of_r²SCAN's_distance": 4.1, "against_ZBL": "all stop the atoms closer together"}}, {"energy_eV": 3, "distance_Å": {"r²SCAN": 1.91, "LDA": 1.877, "PBE0": 1.916, "ωB97M-V": 1.92, "Hartree–Fock": 1.959, "MP2": 1.922, "CCSD(T)": 1.933, "ZBL": 2.38, "Kr–C": 1.996, "Molière": 2.005}, "formulas'_errors_in_%_of_r²SCAN's_distance": {"ZBL": 24.6, "Kr–C": 4.5, "Molière": 5.0}, "of_the_methods_but_Hartree–Fock": {"spread_in_%_of_r²SCAN's_distance": 2.9, "against_ZBL": "all stop the atoms closer together"}}, {"energy_eV": 10, "distance_Å": {"r²SCAN": 1.703, "LDA": 1.683, "PBE0": 1.706, "ωB97M-V": 1.708, "Hartree–Fock": 1.731, "MP2": 1.707, "CCSD(T)": 1.714, "ZBL": 1.951, "Kr–C": 1.705, "Molière": 1.732}, "formulas'_errors_in_%_of_r²SCAN's_distance": {"ZBL": 14.6, "Kr–C": 0.1, "Molière": 1.7}, "of_the_methods_but_Hartree–Fock": {"spread_in_%_of_r²SCAN's_distance": 1.8, "against_ZBL": "all stop the atoms closer together"}}, {"energy_eV": 30, "distance_Å": {"r²SCAN": 1.468, "LDA": 1.456, "PBE0": 1.468, "ωB97M-V": 1.47, "Hartree–Fock": 1.481, "MP2": 1.468, "CCSD(T)": 1.472, "ZBL": 1.598, "Kr–C": 1.445, "Molière": 1.487}, "formulas'_errors_in_%_of_r²SCAN's_distance": {"ZBL": 8.9, "Kr–C": -1.5, "Molière": 1.3}, "of_the_methods_but_Hartree–Fock": {"spread_in_%_of_r²SCAN's_distance": 1.1, "against_ZBL": "all stop the atoms closer together"}}, {"energy_eV": 100, "distance_Å": {"r²SCAN": 1.191, "LDA": 1.185, "PBE0": 1.191, "ωB97M-V": 1.192, "Hartree–Fock": 1.196, "MP2": 1.191, "CCSD(T)": 1.193, "ZBL": 1.258, "Kr–C": 1.17, "Molière": 1.226}, "formulas'_errors_in_%_of_r²SCAN's_distance": {"ZBL": 5.7, "Kr–C": -1.7, "Molière": 3.0}, "of_the_methods_but_Hartree–Fock": {"spread_in_%_of_r²SCAN's_distance": 0.6, "against_ZBL": "all stop the atoms closer together"}}, {"energy_eV": 300, "distance_Å": {"r²SCAN": 0.951, "LDA": 0.948, "PBE0": 0.95, "ωB97M-V": 0.951, "Hartree–Fock": 0.953, "MP2": 0.951, "CCSD(T)": 0.952, "ZBL": 0.988, "Kr–C": 0.933, "Molière": 0.996}, "formulas'_errors_in_%_of_r²SCAN's_distance": {"ZBL": 4.0, "Kr–C": -1.8, "Molière": 4.8}, "of_the_methods_but_Hartree–Fock": {"spread_in_%_of_r²SCAN's_distance": 0.4, "against_ZBL": "all stop the atoms closer together"}}, {"energy_eV": 1000, "distance_Å": {"r²SCAN": 0.705, "LDA": 0.704, "PBE0": 0.705, "ωB97M-V": 0.705, "Hartree–Fock": 0.706, "MP2": 0.705, "CCSD(T)": 0.705, "ZBL": 0.732, "Kr–C": 0.696, "Molière": 0.756}, "formulas'_errors_in_%_of_r²SCAN's_distance": {"ZBL": 3.8, "Kr–C": -1.2, "Molière": 7.3}, "of_the_methods_but_Hartree–Fock": {"spread_in_%_of_r²SCAN's_distance": 0.2, "against_ZBL": "all stop the atoms closer together"}}, {"energy_eV": 3000, "distance_Å": {"r²SCAN": 0.515, "LDA": 0.515, "PBE0": 0.515, "ωB97M-V": 0.515, "Hartree–Fock": 0.516, "MP2": 0.515, "CCSD(T)": 0.515, "ZBL": 0.533, "Kr–C": 0.51, "Molière": 0.554}, "formulas'_errors_in_%_of_r²SCAN's_distance": {"ZBL": 3.4, "Kr–C": -1.1, "Molière": 7.4}, "of_the_methods_but_Hartree–Fock": {"spread_in_%_of_r²SCAN's_distance": 0.1, "against_ZBL": "all stop the atoms closer together"}}]}, "momentum_transfer_cross_section": {"about": "The classical scattering integral of 1 − cos θ over the impact area, at that energy in the centre-of-mass frame, by our own quadrature. A calculated curve counts only where it's positive, so the pair's attraction is left out. The nuclear stopping is the energy that the moving atom loses to one at rest, integrated over the impact area, and so is that area times half its loss in a head-on collision. It's for the elements' mean masses, and leaves out electronic stopping.", "values": [{"energy_eV": 100, "area_Å²": {"r²SCAN": 5.1, "LDA": 5.05, "PBE0": 5.1, "ωB97M-V": 5.11, "Hartree–Fock": 5.15, "MP2": 5.1, "CCSD(T)": 5.11, "ZBL": 5.73, "Kr–C": 4.88, "Molière": 5.29}, "formulas'_errors_in_%_of_r²SCAN's_area": {"ZBL": 12.4, "Kr–C": -4.2, "Molière": 3.8}, "nuclear_stopping": {"Br on Hg": {"energy_in_the_laboratory_eV": 140, "eV_Å²": {"r²SCAN": 290.0, "ZBL": 326.0}}, "Hg on Br": {"energy_in_the_laboratory_eV": 351, "eV_Å²": {"r²SCAN": 729.0, "ZBL": 819.0}}}}, {"energy_eV": 300, "area_Å²": {"r²SCAN": 3.31, "LDA": 3.29, "PBE0": 3.31, "ωB97M-V": 3.32, "Hartree–Fock": 3.33, "MP2": 3.32, "CCSD(T)": 3.32, "ZBL": 3.6, "Kr–C": 3.19, "Molière": 3.58}, "formulas'_errors_in_%_of_r²SCAN's_area": {"ZBL": 8.6, "Kr–C": -3.8, "Molière": 8.0}, "nuclear_stopping": {"Br on Hg": {"energy_in_the_laboratory_eV": 420, "eV_Å²": {"r²SCAN": 567.0, "ZBL": 616.0}}, "Hg on Br": {"energy_in_the_laboratory_eV": 1053, "eV_Å²": {"r²SCAN": 1420.0, "ZBL": 1550.0}}}}, {"energy_eV": 1000, "area_Å²": {"r²SCAN": 1.9, "LDA": 1.89, "PBE0": 1.9, "ωB97M-V": 1.9, "Hartree–Fock": 1.91, "MP2": 1.9, "CCSD(T)": 1.91, "ZBL": 2.04, "Kr–C": 1.84, "Molière": 2.15}, "formulas'_errors_in_%_of_r²SCAN's_area": {"ZBL": 7.0, "Kr–C": -3.4, "Molière": 12.8}, "nuclear_stopping": {"Br on Hg": {"energy_in_the_laboratory_eV": 1398, "eV_Å²": {"r²SCAN": 1080.0, "ZBL": 1160.0}}, "Hg on Br": {"energy_in_the_laboratory_eV": 3510, "eV_Å²": {"r²SCAN": 2720.0, "ZBL": 2910.0}}}}, {"energy_eV": 3000, "area_Å²": {"r²SCAN": 1.04, "LDA": 1.04, "PBE0": 1.04, "ωB97M-V": 1.04, "Hartree–Fock": 1.04, "MP2": 1.04, "CCSD(T)": 1.04, "ZBL": 1.12, "Kr–C": 1.02, "Molière": 1.21}, "formulas'_errors_in_%_of_r²SCAN's_area": {"ZBL": 7.5, "Kr–C": -2.0, "Molière": 16.4}, "nuclear_stopping": {"Br on Hg": {"energy_in_the_laboratory_eV": 4195, "eV_Å²": {"r²SCAN": 1780.0, "ZBL": 1910.0}}, "Hg on Br": {"energy_in_the_laboratory_eV": 10531, "eV_Å²": {"r²SCAN": 4470.0, "ZBL": 4810.0}}}}]}, "electronic_states": {"about": "In r²SCAN. The screening is the energy as a share of the bare nuclei's repulsion. The spin is the excess of electrons with one spin over those with the other, or 2S. Where S² is well over S(S + 1), the determinant mixes several spin states, and its spin needn't be the true ground state's. Other methods' spins are given where their lowest configuration's differs. A dipole is positive if the second atom's end is. The next configuration's energy is over the lowest's, and is given only where one that was run lies within 1 eV. It has to differ in its numbers of σ, π, δ or φ electrons, or of doubly filled orbitals.", "values": [{"distance_Å": 0.35, "screening": 0.0832, "electrons": "40 σ, 48 π, 20 δ, 7 φ", "spin": 1, "S²": 0.75, "highest_filled_level_eV": -4.39, "dipole_D": -3.74, "spin_in_other_methods": {"Hartree–Fock": 3}, "next_configuration_eV": 0.3, "starts_tried": 25}, {"distance_Å": 0.4, "screening": 0.0656, "electrons": "41 σ, 48 π, 21 δ, 5 φ", "spin": 3, "S²": 3.77, "highest_filled_level_eV": -4.29, "dipole_D": -3.08, "starts_tried": 26}, {"distance_Å": 0.45, "screening": 0.0521, "electrons": "42 σ, 48 π, 21 δ, 4 φ", "spin": 1, "S²": 0.76, "highest_filled_level_eV": -3.66, "dipole_D": -0.5, "next_configuration_eV": 0.67, "starts_tried": 19}, {"distance_Å": 0.5, "screening": 0.0412, "electrons": "42 σ, 48 π, 21 δ, 4 φ", "spin": 1, "S²": 0.78, "highest_filled_level_eV": -2.38, "dipole_D": 3.13, "next_configuration_eV": 0.36, "starts_tried": 20}, {"distance_Å": 0.6, "screening": 0.0264, "electrons": "43 σ, 48 π, 20 δ, 4 φ", "spin": 1, "S²": 0.76, "highest_filled_level_eV": -3.11, "dipole_D": 0.99, "next_configuration_eV": 0.9, "starts_tried": 15}, {"distance_Å": 0.7, "screening": 0.0178, "electrons": "43 σ, 48 π, 20 δ, 4 φ", "spin": 1, "S²": 0.76, "highest_filled_level_eV": -2.61, "dipole_D": -0.89, "starts_tried": 13}, {"distance_Å": 0.8, "screening": 0.0123, "electrons": "43 σ, 48 π, 20 δ, 4 φ", "spin": 1, "S²": 0.76, "highest_filled_level_eV": -2.3, "dipole_D": -2.01, "starts_tried": 8}, {"distance_Å": 0.9, "screening": 0.00854, "electrons": "43 σ, 48 π, 20 δ, 4 φ", "spin": 1, "S²": 0.75, "highest_filled_level_eV": -2.49, "dipole_D": -1.58, "starts_tried": 6}, {"distance_Å": 1.0, "screening": 0.00589, "electrons": "43 σ, 48 π, 20 δ, 4 φ", "spin": 1, "S²": 0.75, "highest_filled_level_eV": -2.78, "dipole_D": -1.44, "starts_tried": 6}, {"distance_Å": 1.1, "screening": 0.00409, "electrons": "43 σ, 48 π, 20 δ, 4 φ", "spin": 1, "S²": 0.75, "highest_filled_level_eV": -3.11, "dipole_D": -1.25, "starts_tried": 6}, {"distance_Å": 1.2, "screening": 0.00286, "electrons": "43 σ, 48 π, 20 δ, 4 φ", "spin": 1, "S²": 0.75, "highest_filled_level_eV": -3.43, "dipole_D": -1.06, "starts_tried": 6}, {"distance_Å": 1.3, "screening": 0.002, "electrons": "43 σ, 48 π, 20 δ, 4 φ", "spin": 1, "S²": 0.75, "highest_filled_level_eV": -3.71, "dipole_D": -0.89, "starts_tried": 6}, {"distance_Å": 1.4, "screening": 0.0014, "electrons": "43 σ, 48 π, 20 δ, 4 φ", "spin": 1, "S²": 0.75, "highest_filled_level_eV": -3.97, "dipole_D": -0.74, "starts_tried": 6}, {"distance_Å": 1.5, "screening": 0.000967, "electrons": "43 σ, 48 π, 20 δ, 4 φ", "spin": 1, "S²": 0.75, "highest_filled_level_eV": -4.21, "dipole_D": -0.59, "starts_tried": 6}, {"distance_Å": 1.6, "screening": 0.000655, "electrons": "43 σ, 48 π, 20 δ, 4 φ", "spin": 1, "S²": 0.76, "highest_filled_level_eV": -4.46, "dipole_D": -0.41, "starts_tried": 6}, {"distance_Å": 1.8, "screening": 0.000268, "electrons": "43 σ, 48 π, 20 δ, 4 φ", "spin": 1, "S²": 0.76, "highest_filled_level_eV": -4.95, "dipole_D": 0.04, "starts_tried": 5}, {"distance_Å": 2.0, "screening": 7.21e-05, "electrons": "43 σ, 48 π, 20 δ, 4 φ", "spin": 1, "S²": 0.76, "highest_filled_level_eV": -5.44, "dipole_D": 0.65, "starts_tried": 6}, {"distance_Å": 2.2, "screening": -2.05e-05, "electrons": "43 σ, 48 π, 20 δ, 4 φ", "spin": 1, "S²": 0.76, "highest_filled_level_eV": -5.89, "dipole_D": 1.35, "starts_tried": 6}, {"distance_Å": 2.4, "screening": -5.8e-05, "electrons": "43 σ, 48 π, 20 δ, 4 φ", "spin": 1, "S²": 0.76, "highest_filled_level_eV": -6.28, "dipole_D": 2.05, "starts_tried": 6}]}, "convergence_with_the_basis": [{"distance_Å": 0.5, "r²SCAN_eV": {"double_zeta": 3350.5, "triple_zeta": 3320.8, "quadruple_zeta": 3316.7}, "triple_over_quadruple_in_%": 0.1}, {"distance_Å": 1.0, "r²SCAN_eV": {"double_zeta": 239.7, "triple_zeta": 237.6, "quadruple_zeta": 236.5}, "triple_over_quadruple_in_%": 0.5}, {"distance_Å": 1.5, "r²SCAN_eV": {"double_zeta": 26.43, "triple_zeta": 25.99, "quadruple_zeta": 25.87}, "triple_over_quadruple_in_%": 0.5}, {"distance_Å": 2.0, "r²SCAN_eV": {"double_zeta": 1.522, "triple_zeta": 1.453, "quadruple_zeta": 1.433}, "triple_over_quadruple_in_%": 1.4}], "against_VASP": {"about": "How close VASP's PAW files can come. These are other runs than those above: r²SCAN without spin and with Fermi smearing of 0.3 eV, for the pair and its atoms, so that both codes treat spin and occupations alike. The values are free energies. VASP had its PBE-made files, a cubic box of 11 Å and the stated cutoff. Its error is against PySCF with all electrons, and includes those of its frozen cores, its overlapping spheres, its cutoff and its box, and that of PySCF's basis. The box's reached 3.5% in tests with Cs, at 3 eV. VASP's error is given as a percentage only where the all-electron repulsion is over 3 eV. A null is a run that didn't converge or finish, as VASP's may not where its spheres overlap far.", "values": [{"distance_Å": 1.1, "all_electrons_eV": 150.1, "VASP_eV": {"Br and Hg at 400 eV": 125.0, "Br_GW and Hg_sv_GW at 900 eV": 119.5}, "error_in_%": {"Br and Hg at 400 eV": -16.7, "Br_GW and Hg_sv_GW at 900 eV": -20.4}}, {"distance_Å": 1.2, "all_electrons_eV": 96.27, "VASP_eV": {"Br and Hg at 400 eV": 87.42, "Br_GW and Hg_sv_GW at 900 eV": 81.76}, "error_in_%": {"Br and Hg at 400 eV": -9.2, "Br_GW and Hg_sv_GW at 900 eV": -15.1}}, {"distance_Å": 1.3, "all_electrons_eV": 62.42, "VASP_eV": {"Br and Hg at 400 eV": 60.2, "Br_GW and Hg_sv_GW at 900 eV": 56.16}, "error_in_%": {"Br and Hg at 400 eV": -3.6, "Br_GW and Hg_sv_GW at 900 eV": -10.0}}, {"distance_Å": 1.4, "all_electrons_eV": 40.63, "VASP_eV": {"Br and Hg at 400 eV": 40.71, "Br_GW and Hg_sv_GW at 900 eV": 38.3}, "error_in_%": {"Br and Hg at 400 eV": 0.2, "Br_GW and Hg_sv_GW at 900 eV": -5.7}}, {"distance_Å": 1.5, "all_electrons_eV": 26.34, "VASP_eV": {"Br and Hg at 400 eV": 27.02, "Br_GW and Hg_sv_GW at 900 eV": 25.66}, "error_in_%": {"Br and Hg at 400 eV": 2.6, "Br_GW and Hg_sv_GW at 900 eV": -2.6}}, {"distance_Å": 1.6, "all_electrons_eV": 16.86, "VASP_eV": {"Br and Hg at 400 eV": 17.56, "Br_GW and Hg_sv_GW at 900 eV": 16.74}, "error_in_%": {"Br and Hg at 400 eV": 4.2, "Br_GW and Hg_sv_GW at 900 eV": -0.7}}, {"distance_Å": 1.8, "all_electrons_eV": 6.372, "VASP_eV": {"Br and Hg at 400 eV": 6.769, "Br_GW and Hg_sv_GW at 900 eV": 6.398}, "error_in_%": {"Br and Hg at 400 eV": 6.2, "Br_GW and Hg_sv_GW at 900 eV": 0.4}}, {"distance_Å": 2.0, "all_electrons_eV": 1.808, "VASP_eV": {"Br and Hg at 400 eV": 1.988, "Br_GW and Hg_sv_GW at 900 eV": 1.821}}, {"distance_Å": 2.2, "all_electrons_eV": -0.06, "VASP_eV": {"Br and Hg at 400 eV": 0.027, "Br_GW and Hg_sv_GW at 900 eV": -0.047}}, {"distance_Å": 2.4, "all_electrons_eV": -0.706, "VASP_eV": {"Br and Hg at 400 eV": -0.655, "Br_GW and Hg_sv_GW at 900 eV": -0.691}}]}, "run_times": ["a free atom's levels in PySCF, in r²SCAN and then Hartree–Fock, to choose its frozen core, 2 runs (1 atoms): 5 to 8 s each on 16 vCPUs (AMD EPYC).", "all-electron runs of a free atom in PySCF: a search of its configurations in r²SCAN, and then LDA, PBE0, ωB97M-V, Hartree–Fock, MP2 and CCSD(T), 2 runs (1 atoms): 47 to 48 s each on 16 vCPUs (AMD EPYC, Intel Xeon).", "all-electron runs of the pair at each distance in PySCF: a search of its configurations in r²SCAN, and then LDA, PBE0, ωB97M-V, Hartree–Fock, MP2 and CCSD(T) (2 atoms): 5,368 s on 32 vCPUs (Intel Xeon).", "a search of the pair's configurations, in all-electron Hartree–Fock in PySCF (2 atoms): 906 s on 32 vCPUs (Intel Xeon).", "a wider search of the pair's configurations, in all-electron r²SCAN in PySCF (2 atoms): 1,344 s on 32 vCPUs (Intel Xeon).", "all-electron r²SCAN single points without spin in PySCF, of the pair and its atoms (2 atoms): 191 s on 16 vCPUs (AMD EPYC)."]}